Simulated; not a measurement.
{"material": "amorphous SiO₂/largely crystalline HfO₂ with an oxide layer of 50% Ce and 50% Dy", "family": "dipole layers between amorphous silica and largely crystalline hafnia", "design": {"dopant": "Ce", "codopant": "Dy", "share": 50}, "added_cations_1e14_per_cm2": {"Ce": 3.63, "Dy": 3.63}, "method": "Learned potentials made this structure. NEP89 quenched the two films, and PET-MAD relaxed them, and then, with every mass set to 25 u, melted the middle of the stack at 5000 K, held it at 3200 K for 4.5 ps, cooled it to 1400 K in 9 ps and then to 100 K, and relaxed it. r²SCAN in our DFT code at 500 eV (PAW, Γ point, dipole correction) then relaxed it for up to 12 steps, towards 0.12 eV/Å. Atoms tagged 0 stayed where the potentials put them, and those tagged 2 moved as one body. The undoped stacks' and crystalline oxides' values were calculated beforehand in our DFT code, with the same PAW files. A threshold shift is the vacuum step of a blank, which is the same stack with a layer of HfO₂, less this stack's. The learned potential is poor for open 4f shells, so it melted Y in place of Dy, and only the DFT relaxation tells the two apart. There Dy is trivalent, with its 4f electrons held in the core, so their levels are left out of the gap.", "check_against_measurements": "This method missed its check: for six elements, differences between mean shifts were 0.32 V off, where 0.25 was allowed and predicting no change gives 0.44. That supports a large change's direction, and not its size. The other quantities are unchecked. No measured shift was compared for Ce. Measured with Dy alone, in other stacks: about −0.25 V from a 1 nm cap, of which an unknown share reached the interface (Van Elshocht et al., Journal of Vacuum Science and Technology B 27, 209, 2009).", "limits": "There is no silicon channel, gate metal or fixed charge, and the layer was put at the interface by hand. The potentials have no explicit long-range electrostatics. PET-MAD's energies favour large dipoles more than r²SCAN's do, so it probably exaggerates differences between layers. The slab's free faces can set its gap. The melt's height is fixed by an assumed volume for each oxide, which the added thickness mostly repeats.", "note": "This is one small glass. Its step scatters from glass to glass by 0.6 to 1.2 V, depending on the layer, so only the mean of many is a prediction. A state's shares are as our DFT code divides it among the atoms, and another division would give other shares.", "caution": "Some of these results are doubtful; see the notes after them.", "zero_of_the_shifts": "The blank only adds HfO₂ to HfO₂, which should shift nothing, yet its vacuum step lies 0.26 ± 0.05 V from that of the stack with no layer, for an unknown cause. So the zero of these shifts is unsure by about that much, and those from the blank were mostly more negative than the measured ones.", "threshold_shift_of_all_cells_V": {"mean": -0.493, "standard_error": 0.064, "cells": 121, "mean_from_the_stack_with_no_layer": -0.224}, "r2SCAN": {"vacuum_step_hafnia_less_silica_eV": -1.273, "slab_gap_eV": 1.759, "highest_filled_state_shares": {"O": 0.94, "Si": 0.0, "Hf": 0.05, "Ce": 0.01, "Dy": 0.0}, "lowest_empty_state_shares": {"O": 0.03, "Si": 0.0, "Hf": 0.0, "Ce": 0.96, "Dy": 0.0}, "threshold_shift_V": 0.128, "largest_force_left_eV_per_angstrom": 0.301, "dopants": {"Ce": {"effective_coordination_number": 4.77, "oxygen_bond_angstrom": 2.205, "share_of_its_oxygens_on_Si": 0.41, "share_of_its_oxygens_on_Hf": 0.35}, "Dy": {"effective_coordination_number": 5.19, "oxygen_bond_angstrom": 2.243, "share_of_its_oxygens_on_Si": 0.5, "share_of_its_oxygens_on_Hf": 0.44}}, "Si_O_Si_bridges": 42, "oxygens_on_one_Si": 12, "O_O_bonds": 0}, "structure_from_the_learned_potentials": {"cell_angstrom": [10.5, 10.5, 29.0], "elements": "O O O O O O O O O Si O O Si Si O Si Si Si O O O O O O O Si O O O O O Si O O O O O O O O O O Si Si Si O Si O O O Si O O O Si Si O O Si Si Si O Si O Si Si O O Si O Si Si O Hf O O Hf Hf Hf O O Hf Hf O O O O Hf O O O O Hf Hf Hf Hf Hf O O O O Hf Hf O O O Hf O Hf O O O Hf Hf O O Hf O O Hf O Hf O O O Hf Hf O O O O O O Hf O O O O O O O O O O Ce Dy O Dy Ce Ce O O Ce O O O O Dy O O O O O O Dy O", "tags": "0110111011010100010100100010011100100001110011011111110100010000010011112111221212211112112211111122211222221222112122222212122111112212221211111111111111111111111111", "positions_angstrom": [[2.528, 2.356, 7.606], [2.639, 8.737, 10.462], [9.589, 0.704, 10.357], [9.384, 2.866, 5.333], [2.706, 2.242, 12.06], [2.236, 4.271, 14.281], [0.871, 1.367, 15.115], [5.701, 1.542, 7.991], [4.708, 2.007, 10.443], [1.536, 7.825, 9.759], [9.777, 0.232, 5.602], [7.931, 9.61, 10.269], [1.121, 2.605, 8.38], [1.22, 2.432, 11.499], [4.651, 5.591, 5.063], [5.046, 5.304, 8.217], [5.757, 1.38, 6.378], [9.472, 9.719, 9.654], [10.267, 6.33, 7.418], [0.737, 4.0, 11.584], [6.161, 8.542, 7.72], [0.676, 4.146, 8.223], [4.103, 7.815, 12.388], [8.3, 8.687, 6.051], [2.06, 7.514, 8.204], [2.782, 2.344, 5.987], [4.061, 10.446, 11.952], [6.246, 7.569, 5.277], [6.214, 5.723, 7.185], [0.304, 1.564, 12.508], [0.108, 8.6, 9.997], [0.158, 5.395, 10.998], [2.756, 3.814, 5.299], [6.211, 10.37, 5.904], [7.264, 1.876, 9.953], [10.495, 1.789, 7.538], [9.468, 9.701, 8.057], [2.093, 6.323, 5.894], [4.251, 1.66, 5.765], [5.238, 8.911, 10.203], [1.262, 2.129, 9.901], [7.193, 7.088, 9.746], [6.706, 8.83, 6.223], [8.045, 3.649, 5.919], [4.017, 8.982, 11.273], [5.006, 2.12, 13.166], [3.29, 5.213, 5.882], [3.28, 9.308, 16.538], [1.33, 6.357, 10.448], [4.776, 6.626, 9.098], [4.163, 1.57, 11.909], [5.665, 4.021, 9.077], [5.936, 5.879, 12.856], [9.782, 6.007, 12.21], [1.117, 7.121, 6.932], [7.98, 0.71, 10.86], [1.428, 1.684, 5.338], [7.371, 4.934, 5.091], [9.78, 4.975, 8.184], [2.942, 5.475, 15.158], [6.162, 5.963, 5.58], [6.855, 2.518, 5.942], [9.676, 9.382, 6.486], [8.59, 4.231, 7.359], [10.389, 1.69, 5.906], [5.894, 7.857, 9.17], [3.717, 4.89, 7.412], [0.492, 8.458, 6.241], [5.117, 7.136, 13.497], [9.494, 5.21, 9.785], [5.839, 2.388, 9.366], [0.365, 0.516, 13.775], [3.576, 9.161, 23.937], [3.6, 4.315, 18.579], [1.802, 0.555, 18.138], [6.808, 4.206, 15.844], [1.827, 2.76, 23.507], [1.827, 8.009, 23.504], [0.15, 4.345, 18.344], [7.079, 6.72, 23.873], [3.592, 2.886, 20.107], [3.576, 5.345, 22.406], [5.327, 8.008, 23.505], [3.451, 4.601, 16.431], [9.203, 5.835, 18.012], [7.002, 2.831, 19.724], [7.122, 5.51, 20.26], [0.08, 0.096, 22.406], [7.661, 9.203, 16.511], [0.326, 3.844, 16.324], [0.075, 3.911, 23.93], [5.326, 9.476, 22.117], [1.851, 1.799, 19.829], [5.31, 1.652, 19.706], [5.539, 6.853, 19.782], [0.133, 9.863, 18.4], [8.813, 7.58, 16.754], [3.614, 5.597, 20.307], [0.078, 6.721, 23.873], [3.578, 1.471, 23.879], [1.828, 4.225, 22.115], [7.23, 9.492, 18.595], [3.422, 9.65, 18.424], [8.829, 9.48, 22.113], [1.829, 1.498, 21.925], [8.83, 6.75, 21.919], [8.827, 2.758, 23.5], [0.078, 9.163, 23.931], [8.778, 1.843, 19.741], [7.074, 3.909, 23.926], [5.324, 1.496, 21.919], [7.078, 1.47, 23.87], [8.625, 6.802, 19.816], [1.994, 6.856, 19.847], [5.327, 6.748, 21.922], [1.546, 8.616, 19.085], [5.325, 2.759, 23.5], [8.826, 4.228, 22.112], [8.832, 1.5, 21.917], [0.076, 5.344, 22.405], [1.83, 6.747, 21.922], [7.077, 0.093, 22.404], [9.208, 8.502, 18.904], [3.577, 3.912, 23.933], [5.18, 5.54, 18.284], [7.076, 5.345, 22.405], [3.577, 0.094, 22.41], [0.06, 5.888, 20.222], [3.49, 0.364, 20.213], [4.09, 6.476, 14.601], [1.852, 5.605, 18.351], [8.934, 3.089, 17.977], [1.83, 9.473, 22.113], [8.828, 8.011, 23.501], [7.566, 3.926, 11.896], [3.577, 6.72, 23.877], [0.077, 1.47, 23.877], [5.324, 4.226, 22.11], [5.005, 2.842, 18.034], [7.078, 9.161, 23.93], [0.085, 0.398, 20.233], [0.078, 2.989, 19.922], [6.966, 8.239, 20.263], [7.195, 0.384, 20.213], [7.548, 5.841, 11.419], [9.261, 1.952, 15.95], [9.4, 0.114, 14.352], [7.311, 10.049, 14.33], [10.408, 5.048, 14.379], [6.836, 3.088, 13.801], [1.935, 3.082, 18.161], [7.504, 0.799, 12.382], [6.904, 4.268, 17.803], [5.382, 10.417, 18.408], [7.209, 1.536, 15.22], [7.115, 7.277, 18.103], [0.007, 8.784, 16.639], [1.761, 8.608, 15.292], [9.062, 3.425, 14.312], [1.629, 6.446, 15.338], [9.143, 6.569, 15.113], [1.312, 9.756, 13.558], [3.907, 7.962, 19.399], [6.122, 8.271, 13.987], [2.261, 2.741, 15.968], [8.868, 0.509, 18.14]]}, "structure_after_r2SCAN": {"cell_angstrom": [10.5, 10.5, 29.0], "elements": "O O O O O O O O O Si O O Si Si O Si Si Si O O O O O O O Si O O O O O Si O O O O O O O O O O Si Si Si O Si O O O Si O O O Si Si O O Si Si Si O Si O Si Si O O Si O Si Si O Hf O O Hf Hf Hf O O Hf Hf O O O O Hf O O O O Hf Hf Hf Hf Hf O O O O Hf Hf O O O Hf O Hf O O O Hf Hf O O Hf O O Hf O Hf O O O Hf Hf O O O O O O Hf O O O O O O O O O O Ce Dy O Dy Ce Ce O O Ce O O O O Dy O O O O O O Dy O", "tags": "0110111011010100010100100010011100100001110011011111110100010000010011112111221212211112112211111122211222221222112122222212122111112212221211111111111111111111111111", "positions_angstrom": [[2.528, 2.356, 7.606], [2.651, 8.825, 10.394], [9.705, 0.753, 10.268], [9.384, 2.866, 5.333], [2.877, 2.477, 11.997], [2.572, 4.412, 13.976], [1.217, 1.298, 14.912], [5.701, 1.542, 7.991], [4.942, 2.056, 10.517], [1.57, 7.851, 9.74], [9.777, 0.232, 5.602], [8.002, 9.697, 10.332], [1.121, 2.605, 8.38], [1.376, 2.526, 11.45], [4.651, 5.591, 5.063], [5.046, 5.304, 8.217], [5.757, 1.38, 6.378], [9.523, 9.738, 9.647], [10.267, 6.33, 7.418], [0.772, 4.058, 11.557], [6.161, 8.542, 7.72], [0.676, 4.146, 8.223], [4.016, 8.056, 12.468], [8.3, 8.687, 6.051], [2.06, 7.514, 8.204], [2.782, 2.344, 5.987], [4.037, 10.575, 11.884], [6.246, 7.569, 5.277], [6.214, 5.723, 7.185], [0.521, 1.557, 12.389], [0.119, 8.582, 9.996], [0.233, 5.45, 10.912], [2.756, 3.814, 5.299], [6.211, 10.37, 5.904], [7.421, 1.975, 9.826], [10.495, 1.789, 7.538], [9.468, 9.701, 8.057], [2.093, 6.323, 5.894], [4.251, 1.66, 5.765], [5.26, 8.915, 10.223], [1.365, 2.162, 9.885], [7.23, 7.143, 9.74], [6.706, 8.83, 6.223], [8.045, 3.649, 5.919], [4.001, 9.112, 11.227], [5.091, 2.109, 13.267], [3.29, 5.213, 5.882], [3.79, 9.497, 16.114], [1.456, 6.364, 10.402], [4.79, 6.627, 9.106], [4.284, 1.682, 11.941], [5.668, 4.019, 9.025], [5.818, 5.994, 12.656], [9.987, 6.182, 12.132], [1.117, 7.121, 6.932], [8.113, 0.842, 10.783], [1.428, 1.684, 5.338], [7.371, 4.934, 5.091], [9.78, 4.975, 8.184], [3.192, 5.564, 14.957], [6.162, 5.963, 5.58], [6.855, 2.518, 5.942], [9.676, 9.382, 6.486], [8.59, 4.231, 7.359], [10.389, 1.69, 5.906], [5.9, 7.854, 9.169], [3.717, 4.89, 7.412], [0.492, 8.458, 6.241], [5.206, 7.309, 13.358], [9.53, 5.273, 9.775], [5.939, 2.431, 9.325], [0.627, 0.461, 13.602], [4.137, 9.371, 23.526], [4.134, 4.457, 18.188], [2.368, 0.73, 17.712], [7.177, 4.456, 15.44], [2.388, 2.97, 23.096], [2.389, 8.219, 23.093], [0.7, 4.499, 17.962], [7.64, 6.93, 23.462], [4.134, 3.051, 19.713], [4.137, 5.555, 21.995], [5.888, 8.218, 23.094], [3.893, 4.624, 16.068], [9.779, 6.014, 17.596], [7.54, 2.998, 19.35], [7.681, 5.69, 19.845], [0.642, 0.306, 21.995], [8.129, 9.327, 16.176], [0.781, 3.834, 15.979], [0.636, 4.121, 23.519], [5.887, 9.686, 21.706], [2.384, 1.946, 19.424], [5.855, 1.823, 19.309], [6.083, 7.022, 19.368], [0.701, 10.016, 17.938], [9.352, 7.725, 16.357], [4.17, 5.779, 19.899], [0.639, 6.932, 23.462], [4.139, 1.681, 23.468], [2.389, 4.435, 21.704], [7.781, 9.658, 18.235], [3.974, 9.823, 18.003], [9.39, 9.69, 21.702], [2.39, 1.708, 21.514], [9.391, 6.96, 21.508], [9.388, 2.968, 23.088], [0.639, 9.373, 23.52], [9.325, 2.019, 19.353], [7.635, 4.119, 23.515], [5.885, 1.707, 21.508], [7.639, 1.68, 23.459], [9.189, 6.988, 19.412], [2.557, 7.036, 19.434], [5.888, 6.958, 21.51], [2.1, 8.802, 18.686], [5.886, 2.969, 23.089], [9.388, 4.438, 21.701], [9.394, 1.71, 21.506], [0.638, 5.554, 21.994], [2.391, 6.957, 21.51], [7.638, 0.303, 21.993], [9.756, 8.71, 18.534], [4.138, 4.122, 23.521], [5.707, 5.701, 17.874], [7.637, 5.555, 21.993], [4.138, 0.304, 21.999], [0.618, 6.069, 19.817], [4.034, 0.527, 19.802], [4.222, 6.795, 14.582], [2.402, 5.758, 17.961], [9.425, 3.289, 17.637], [2.391, 9.683, 21.702], [9.39, 8.222, 23.09], [7.753, 4.276, 11.876], [4.138, 6.93, 23.465], [0.638, 1.68, 23.465], [5.886, 4.436, 21.699], [5.576, 3.016, 17.654], [7.639, 9.371, 23.519], [0.647, 0.582, 19.802], [0.621, 3.178, 19.54], [7.504, 8.415, 19.868], [7.762, 0.563, 19.813], [7.708, 6.225, 11.602], [9.656, 1.989, 15.706], [9.636, 0.152, 14.14], [7.536, 10.179, 14.177], [10.705, 5.068, 14.129], [7.075, 3.156, 13.677], [2.458, 3.229, 17.777], [7.661, 1.045, 12.304], [7.426, 4.44, 17.458], [5.927, 10.592, 18.022], [7.527, 1.65, 15.135], [7.68, 7.402, 17.742], [0.576, 8.881, 16.23], [2.383, 8.568, 14.856], [9.38, 3.46, 14.088], [1.833, 6.45, 15.219], [9.396, 6.671, 14.744], [1.506, 9.682, 13.28], [4.455, 8.108, 18.932], [6.392, 8.351, 13.646], [2.688, 2.747, 15.589], [9.43, 0.689, 17.73]]}, "notes_on_the_results": {"known_limit": "Where our DFT code holds a lanthanide's 4f shell in the core, it uses pslibrary's PAW files with an added f projector. That projector was set by agreement with VASP, so a repeat in VASP isn't wholly independent. "}, "run_times": ["melt and quench of 2 cells with the learned potential PET-MAD, 64 runs (166 atoms): 2,069 to 6,482 s each on 4 vCPUs (AMD EPYC, Intel Xeon).", "r²SCAN relaxation in our DFT code, 128 runs (166 atoms): 449 to 12,205 s each on 16 vCPUs (AMD EPYC, Intel Xeon).", "HSE06 single point in our DFT code, 3 runs (166 atoms): 586 to 864 s each on 16 vCPUs (AMD EPYC, Intel Xeon)."]}